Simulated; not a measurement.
{"formula": "NbPdGe", "space_group": "Pnma", "property": "orbital make-up of the electronic states", "method": {"name": "r²SCAN, with Löwdin's projections of the states", "program": "our DFT code", "known_error": "In our tests on 61 crystals, our DFT code and VASP agreed within 0.05 eV on a centre and 1 point on a share nine times in ten, but another choice of orbitals often changes a share by 10 to 60% of itself, and typically moves a centre by 0.1 eV, or by 0.3 for an early metal's d and 0.7 for a metal's p."}, "notes": ["Our DFT code projects the states on free atoms' orbitals, made orthogonal by Löwdin's method, and our own script averages over energy, so counts and shares are approximate.", "A shell's centre is the mean energy of the middle 80% of its filled states, over all its element's atoms, and its marks are the means around their 10% and 90% points. Its count includes its share of the bonds, so a formally empty shell has one too.", "Energies are from the Fermi level, and states are counted down to −12 eV, or −17 for Nb 4d, Ge 4s and Ge 4p. A shell may have gaps between its marks, so its centre is a mean and needn't be a level. Weight in a distant band can pull a mark far out, and the centre too.", "Densities of states are of both spins, and are converged to about 5%, except beside narrow peaks and in dips. Those at the Fermi level are averaged over about 0.1 eV, so beside a steep edge they take in its tail.", "The rest of the states lies in shells that aren't named, such as most elements' outer s, or in no orbital, as between the atoms. Most metals' empty p shells aren't projected on, so their neighbours' counts and shares take in part of that weight."], "structure": {"cell": {"a": 6.554, "b": 3.809, "c": 7.624}, "sites": [["Nb", "4c", 0.0288, 0.25, 0.1604], ["Pd", "4c", 0.1485, 0.25, 0.5619], ["Ge", "4c", 0.2679, 0.25, 0.8668]], "relaxed_in": "r²SCAN", "starting_structure": "a calculated one, made by putting other elements into a structure from the Materials Project or the Crystallography Open Database and relaxing it with the learned potential PET-OMat"}, "values": {"filled_shells": {"Nb 4d": {"electrons_per_atom": 4.3, "centre_eV": -2.41, "lower_mark_eV": -6.3, "upper_mark_eV": -0.4}, "Pd 4d": {"electrons_per_atom": 9.2, "centre_eV": -4.06, "lower_mark_eV": -5.7, "upper_mark_eV": -2.0}, "Ge 4s": {"electrons_per_atom": 1.3, "centre_eV": -9.88, "lower_mark_eV": -10.8, "upper_mark_eV": -5.1}, "Ge 4p": {"electrons_per_atom": 2.9, "centre_eV": -3.99, "lower_mark_eV": -6.2, "upper_mark_eV": -1.3}}, "states_at_the_fermi_level_per_eV_per_atom": 0.56, "mean_states_per_eV_per_atom_in_ranges_from_the_fermi_level": {"−1.5 to 0 eV": 0.61, "−0.3 to 0 eV": 0.55, "0 to 0.3 eV": 0.55, "0 to 1.5 eV": 0.63}, "shares_at_the_fermi_level_percent": {"Nb 4d": 61, "Pd 4d": 22, "Ge 4p": 13, "Ge 4s": 1, "the rest": 4}, "states_at_the_fermi_level_per_eV_per_atom_of_its_element": {"Nb 4d": 1.02, "Pd 4d": 0.37, "Ge 4s": 0.013, "Ge 4p": 0.21}}, "ground_state": {"method": "r²SCAN", "program": "our DFT code", "energy_above_hull_meV_per_atom": 14, "magnetic_order": "none"}, "notes_on_the_results": {"notes": ["Within 1.5 eV of the Fermi level the density of states, per eV and atom and averaged over about 0.1 eV, is highest (1.03) at +1.25 eV. Within 1.5 eV of the Fermi level it is lowest (0.21) at −0.65 eV."]}, "run_times": {"this_property": ["Our DFT code, r²SCAN single point with density of states (12 atoms, 270 k-points, 1,530-point k-mesh for the density of states): 62 s on 16 vCPUs (Intel Xeon)."]}}